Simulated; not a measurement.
{"formula": "BaNi12B6", "space_group": "R-3m", "property": "phonon spectrum", "method": {"name": "harmonic phonons by finite displacements in r²SCAN", "program": "The DFT code for the forces and phonopy 4.13 for the interpolation, with our own scripts for the force constants and sums", "known_error": "In our tests on crystals that r²SCAN makes metals without moments, the entropy at 298 K was typically 2% from the measured one and at worst 13% too low (13 crystals), the highest optical frequency at Γ, without any longitudinal shift, typically 4% and at worst 14% (14), and the zone's boundary wasn't tested."}, "notes": ["The force constants are from frozen waves at 4 distinct wavevectors, on a superlattice that is at least 12 Å across.", "The electrons are smeared by 0.15 eV, which weakens any anomaly that comes from the Fermi surface.", "The sums over the modes are given whether or not the crystal survives to each temperature, and leave out anharmonicity, thermal expansion and the electrons' part.", "The k-points can move a metal's low modes far: in our tests a denser mesh raised one by half in one metal, and made a large imaginary one real in another.", "An instability that the Fermi surface causes between the calculated wavevectors could be missed, as could a weak one to a uniform strain.", "The Debye temperature is that of a Debye spectrum with the same mean frequency, and can lie far from the usual one, which rests on the sound waves.", "The dispersion's lines are in the reciprocal axes of the conventional cell, and run from Γ up to the wave that doubles the primitive cell. A point with * is interpolated, which is least sure for the lowest branches, and can make a real mode imaginary.", "Wavevectors q are in the reciprocal axes of the conventional cell. After ≡ comes the shortest equivalent one."], "structure": {"cell": {"a": 9.627, "c": 7.385}, "sites": [["Ba", "3a", 0, 0, 0], ["Ni", "18g", 0.367, 0, 0.5], ["Ni", "18h", 0.093, 0.907, 0.3738], ["B", "18h", 0.1385, 0.8615, 0.631]], "relaxed_in": "r²SCAN", "starting_structure": "a measured one from the Crystallography Open Database"}, "values": {"has_imaginary_modes": false, "highest_frequency_cm-1": 613, "optical_frequencies_at_gamma_cm-1": [110, 115, 115, 136, 137, 137, 157, 161, 163, 163, 174, 176, 176, 188, 197, 197, 205, 213, 219, 219, 224, 224, 237, 237, 242, 254, 254, 260, 267, 282, 282, 284, 292, 292, 294, 294, 390, 391, 392, 392, 401, 401, 541, 553, 556, 556, 562, 562, 580, 580, 599, 600, 600, 608], "frequencies_at_zone_boundary_cm-1": {"q = (0, 0, 3/2) ≡ (0, 1, 1/2)": [88, 102, 105, 105, 127, 127, 129, 129, 143, 152, 164, 164, 171, 171, 180, 180, 181, 186, 193, 193, 211, 211, 220, 222, 222, 222, 248, 248, 254, 257, 257, 268, 276, 276, 278, 278, 289, 298, 299, 379, 379, 383, 383, 400, 404, 547, 552, 559, 559, 567, 572, 572, 595, 595, 599, 602, 602], "q = (1/2, 0, 1/2)": [93, 94, 97, 98, 103, 128, 129, 151, 152, 154, 166, 167, 168, 168, 171, 175, 178, 183, 188, 208, 210, 210, 213, 220, 225, 232, 236, 244, 245, 254, 262, 268, 270, 276, 279, 288, 292, 303, 307, 383, 387, 390, 396, 400, 402, 546, 556, 557, 557, 560, 574, 579, 582, 588, 598, 604, 610], "q = (0, 1/2, 1) ≡ (1/2, 1/2, 0)": [97, 98, 102, 105, 113, 130, 133, 138, 144, 152, 155, 164, 169, 172, 173, 174, 192, 197, 198, 203, 207, 213, 217, 217, 222, 225, 239, 245, 254, 264, 264, 268, 274, 276, 279, 283, 286, 292, 299, 381, 385, 387, 393, 394, 401, 547, 555, 555, 562, 568, 570, 577, 580, 591, 597, 604, 608]}, "dispersion_cm-1": {"(ζ, 0, 0)": {"ζ = 0": [0, 0, 0, 110, 115, 115, 136, 137, 137, 157, 161, 163, 163, 174, 176, 176, 188, 197, 197, 205, 213, 219, 219, 224, 224, 237, 237, 242, 254, 254, 260, 267, 282, 282, 284, 292, 292, 294, 294, 390, 391, 392, 392, 401, 401, 541, 553, 556, 556, 562, 562, 580, 580, 599, 600, 600, 608], "ζ = 3/4*": [92, 92, 102, 118, 120, 126, 129, 138, 145, 148, 158, 158, 165, 173, 177, 183, 185, 195, 198, 201, 204, 213, 216, 218, 224, 228, 241, 245, 254, 262, 263, 271, 273, 277, 280, 283, 287, 292, 295, 380, 381, 391, 393, 394, 401, 544, 555, 556, 563, 567, 569, 572, 585, 594, 598, 605, 605], "ζ = 3/2": [97, 98, 102, 105, 113, 130, 133, 138, 144, 152, 155, 164, 169, 172, 173, 174, 192, 197, 198, 203, 207, 213, 217, 217, 222, 225, 239, 245, 254, 264, 264, 268, 274, 276, 279, 283, 286, 292, 299, 381, 385, 387, 393, 394, 401, 547, 555, 555, 562, 568, 570, 577, 580, 591, 597, 604, 608]}, "(ζ, ζ, 0)": {"ζ = 0": [0, 0, 0, 110, 115, 115, 136, 137, 137, 157, 161, 163, 163, 174, 176, 176, 188, 197, 197, 205, 213, 219, 219, 224, 224, 237, 237, 242, 254, 254, 260, 267, 282, 282, 284, 292, 292, 294, 294, 390, 391, 392, 392, 401, 401, 541, 553, 556, 556, 562, 562, 580, 580, 599, 600, 600, 608], "ζ = 1/3*": [75, 78, 107, 110, 117, 121, 128, 139, 146, 148, 156, 158, 168, 173, 177, 181, 186, 198, 202, 203, 207, 213, 215, 218, 220, 229, 238, 248, 256, 259, 261, 269, 274, 280, 280, 284, 285, 295, 298, 383, 386, 388, 393, 396, 401, 546, 554, 554, 561, 567, 568, 576, 577, 596, 599, 603, 607], "ζ = 1/2": [97, 98, 102, 105, 113, 130, 133, 138, 144, 152, 155, 164, 169, 172, 173, 174, 192, 197, 198, 203, 207, 213, 217, 217, 222, 225, 239, 245, 254, 264, 264, 268, 274, 276, 279, 283, 286, 292, 299, 381, 385, 387, 393, 394, 401, 547, 555, 555, 562, 568, 570, 577, 580, 591, 597, 604, 608]}, "(0, 0, ζ)": {"ζ = 0": [0, 0, 0, 110, 115, 115, 136, 137, 137, 157, 161, 163, 163, 174, 176, 176, 188, 197, 197, 205, 213, 219, 219, 224, 224, 237, 237, 242, 254, 254, 260, 267, 282, 282, 284, 292, 292, 294, 294, 390, 391, 392, 392, 401, 401, 541, 553, 556, 556, 562, 562, 580, 580, 599, 600, 600, 608], "ζ = 3/4*": [95, 98, 98, 115, 115, 135, 140, 140, 146, 162, 162, 166, 166, 168, 175, 177, 177, 188, 190, 199, 199, 215, 215, 216, 234, 235, 235, 245, 245, 249, 268, 268, 271, 277, 281, 285, 285, 299, 299, 383, 383, 390, 398, 398, 398, 543, 556, 556, 562, 562, 577, 577, 586, 589, 589, 609, 609], "ζ = 3/2": [88, 102, 105, 105, 127, 127, 129, 129, 143, 152, 164, 164, 171, 171, 180, 180, 181, 186, 193, 193, 211, 211, 220, 222, 222, 222, 248, 248, 254, 257, 257, 268, 276, 276, 278, 278, 289, 298, 299, 379, 379, 383, 383, 400, 404, 547, 552, 559, 559, 567, 572, 572, 595, 595, 599, 602, 602]}}, "density_of_states": {"bin_width_cm-1": 40, "percent_of_modes": [0, 1, 8, 10, 14, 14, 14, 7, 0, 9, 2, 0, 0, 6, 11, 4]}, "mean_frequency_cm-1": 299, "mean_frequency_by_element_cm-1": {"Ba": 111, "Ni": 220, "B": 490}, "debye_temperature_of_the_mean_frequency_K": 574, "widest_gap_cm-1": 137, "branch_groups": [{"branches": 39, "range_cm-1": [0, 307], "kinetic_energy_percent": {"Ni": 87}}, {"branches": 6, "range_cm-1": [378, 404], "kinetic_energy_percent": {"B": 79, "Ni": 21}}, {"branches": 12, "range_cm-1": [541, 613], "kinetic_energy_percent": {"B": 94}}], "zero_point_energy_meV_per_atom": 55.7, "vibrational_free_energy_meV_per_atom": {"50 K": 56, "100 K": 54, "200 K": 44, "298 K": 25, "600 K": -70, "1000 K": -254}, "vibrational_entropy_J_per_K_mol_atoms": {"50 K": 1.0, "100 K": 5.1, "200 K": 14.4, "298 K": 22.0, "600 K": 37.6, "1000 K": 49.9}, "isochoric_heat_capacity_J_per_K_mol_atoms": {"50 K": 2.9, "100 K": 9.5, "200 K": 17.1, "298 K": 20.5, "600 K": 23.6, "1000 K": 24.5}, "isochoric_specific_heat_at_298_K_J_per_g_K": 0.43, "mean_on_site_force_constant_N_per_m": {"Ba": 108, "Ni": 190, "B": 163}, "rms_displacement_along_one_axis_at_298_K_Å": {"Ba": 0.072, "Ni": 0.065, "B": 0.077}, "rms_displacement_along_one_axis_at_0_K_Å": {"Ba": 0.034, "Ni": 0.039, "B": 0.06}, "rms_displacement_by_axis_at_298_K_Å": {"Ba": {"c": 0.072, "perpendicular to c": 0.072}, "Ni": {"c": 0.063, "perpendicular to c": 0.066}, "B": {"c": 0.079, "perpendicular to c": 0.076}}}, "ground_state": {"method": "r²SCAN", "program": "dft", "energy_above_hull_meV_per_atom": 0, "magnetic_order": "none"}, "notes_on_the_results": {"notes": ["The zone's boundary is listed only where a wave doubles the cell. The softest mode there has 95% of its kinetic energy on Ni. Ni moves furthest."]}, "run_times": {"this_property": ["r²SCAN single point, 54 runs: from 26 s (19 atoms, 8×8×8 k-mesh) to 6.5 min (38 atoms, 256 k-points) on 16 vCPUs, summing to 2.3 h.", "phonopy, phonon spectrum and thermal properties from given force constants (19 atoms): 3 s on 4 vCPUs (AMD EPYC).", "phonopy, phonon density of states from given force constants (19 atoms): 3 s on 4 vCPUs (AMD EPYC).", "phonopy, phonon dispersion from given force constants (19 atoms): 2 s on 4 vCPUs (AMD EPYC).", "Together these used 37 vCPU-hours."]}}